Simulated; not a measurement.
{"formula": "KCoH3", "space_group": "P6_3/mmc", "property": "magnetic ground state among collinear orders", "method": {"name": "r²SCAN", "program": "dft", "known_error": "On metals of V to Ni other than oxides and halides in our tests, it told rightly whether a magnet has a net moment or is an antiferromagnet in 82 of 96, made strong magnets' net moments 14% too large on average, and gave moments to 13 of 22 that have no magnetic order. Its competing phases and elements may have used any of our builds. Put on one zero, their energies agreed within 0.13 meV per atom in nine of ten, but about one magnetic run in fifty ended in another state."}, "notes": ["The moments are spins alone, and a site's is that within a sphere whose radius is about 0.4 of its atom's shortest bond.", "Plain r²SCAN's moments in the antiferromagnetic metals that we tested were about right where the measured ones are large, but 1 to 2 μB too high where those are about 2 μB or less. Plain r²SCAN also gives moments, small or large, to many metals that have no magnetic order."], "caution": "Some of these results are doubtful; see the notes after them.", "values": {"magnetic_order": "antiferromagnetic", "kind_of_order_is_decided_in_this_method": false, "net_moment_μB_per_formula_unit": 0.0, "site_moments_μB": {"Co": [0.95, -0.95]}, "list_of_orders": [{"order": "the ground state's order (spins opposed in none of the Co–Co pairs at 2.29 Å and 2/3 at 5.58 Å)", "energy_meV_per_magnetic_atom": -3.7}, {"order": "parallel spins", "energy_meV_per_magnetic_atom": 0}, {"order": "spins opposed in half of the Co–Co pairs at 2.29 Å and 2/3 at 5.58 Å", "energy_meV_per_magnetic_atom": 115}, {"order": "spins opposed in half of the Co–Co pairs at 2.29 Å and none at 5.58 Å", "energy_meV_per_magnetic_atom": 117}]}, "structure": {"cell": {"a": 5.58, "c": 4.571}, "sites": [["K", "2c", "1/3", "2/3", 0.25], ["Co", "2a", 0, 0, 0], ["H", "6h", 0.8726, 0.7452, 0.25]], "relaxed_in": "r²SCAN", "starting_structure": "a calculated one, made by putting other elements into a structure from the Materials Project or the Crystallography Open Database and relaxing it with the learned potential PET-OMat"}, "ground_state": {"method": "r²SCAN", "program": "dft", "energy_above_hull_meV_per_atom": 0}, "notes_on_the_results": {"notes": ["By their coarse meshes of k-points, the list's energies can be several meV off.", "The magnetic order is undecided, since the lowest states are too close to rank with confidence. One of them has a net moment of 1.0 μB per formula unit, and the values are for another. Spins are parallel out to 4.57 Å, and opposed in 2/3 of the Co–Co pairs at 5.58 Å and in 2/3 at 6.03 Å. The spins form alternating (100) layers, 4.8 Å apart.", "This is the lowest state found from seven collinear starts. The list's distances and energies, per Co, are from rougher runs with fewer k-points, on the structure relaxed from parallel spins. With the full k-points, and relaxed only where that promised a gain, this state lies 3.2 meV per Co below parallel spins. Relaxing this order promised next to no gain, so its structure is the one to which the parallel start relaxed. The list leaves out the state without moments, which lies at +386.", "The ground state's bands, in r²SCAN, touch or overlap only slightly, and that functional can close a real gap."]}}